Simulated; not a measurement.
{"formula": "Hf2ZrP", "space_group": "Cmcm", "property": "relaxed structure and formation energy", "method": {"name": "r²SCAN", "program": "dft", "known_error": "On compounds other than oxides and halides in our tests, it missed measured formation enthalpies by 0.06 eV per atom and volumes by 1.6% on average. Its competing phases and elements may have used one too. Put on one zero, their energies agreed within 0.13 meV per atom in nine of ten, but about one magnetic run in fifty ended in another state."}, "notes": ["A learned potential took the relaxation's first steps, and DFT finished it. No distortion of lower symmetry was looked for, except any that an order of spins or orbitals brings, so the crystal may be unstable against one.", "The values with spin–orbit coupling rest on a further run, with no atom moved. All the others leave it out.", "The hull is built from a list of measured and predicted phases of these elements, in the same method. Most of those were relaxed by a learned potential and then loosely by DFT, which in a few left the potential's cell as it was.", "In our tests the cohesive energies of 22 transition metals missed by 0.4 eV per atom on average, and a compound carries its elements' errors in proportion.", "The states at the Fermi level are averaged over about 0.1 eV.", "The formation energy is relative to hcp Hf, ω-Zr (lower in r²SCAN than its usual form) and black P (measured enthalpies usually start from red P or else from white P, which lies higher).", "Our list of phases has no other structure of this formula, so none was compared."], "values": {"formation_energy_eV_per_atom": -0.886, "energy_above_hull_meV_per_atom": 2, "cohesive_energy_eV_per_atom": 6.34, "band_gap_eV": 0.0, "states_at_fermi_level_per_eV_per_atom": 0.61, "unenhanced_sommerfeld_coefficient_mJ_per_K2_per_mol_of_atoms": 1.43, "density_g_per_cm3": 10.26, "volume_Å3_per_atom": 19.39, "magnetic_order": "none", "formation_energy_with_spin_orbit_eV_per_atom": -0.887, "band_gap_with_spin_orbit_eV": 0.0, "states_at_fermi_level_with_spin_orbit_per_eV_per_atom": 0.61, "dimensions_of_bonding": 3, "is_polar": false, "nearest_neighbours_Å": {"Hf–P": 2.66, "Zr–P": 2.81}, "neighbours": {"Hf": "3 P (2 at 2.66 and 1 at 2.79 Å), 6 Hf (3 at 2.97 to 3.02 and 3 at 3.43 to 3.59 Å) and 5 Zr (2 at 3.14, 2 at 3.24 and 1 at 3.56 Å)", "Zr": "3 P (2 at 2.81 and 1 at 3.03 Å), 10 Hf (4 at 3.14, 4 at 3.24 and 2 at 3.56 Å) and 2 Zr at 3.59 Å", "P": "6 Hf (4 at 2.66 and 2 at 2.79 Å) and 3 Zr (2 at 2.81 and 1 at 3.03 Å)"}, "lowest_mixture_of_other_formulas": [{"formula": "Hf3P", "space_group": "P4_2/n", "share_of_atoms": 0.667, "formation_energy_eV_per_atom": -0.86, "structure_is_from": "the Materials Project"}, {"formula": "Zr3P", "space_group": "P4_2/n", "share_of_atoms": 0.333, "formation_energy_eV_per_atom": -0.944, "structure_is_from": "the Materials Project"}], "energy_above_that_mixture_meV_per_atom": 2}, "structure": {"cell": {"a": 3.595, "b": 10.386, "c": 8.307}, "sites": [["Hf", "8f", 0, 0.1386, 0.0437], ["Zr", "4c", 0, 0.4389, 0.25], ["P", "4c", 0, 0.7307, 0.25]], "relaxed_in": "r²SCAN", "before_relaxation": {"source": "a calculated one from the Alexandria database", "space_group": "Cmcm", "cell": {"a": 3.613, "b": 10.396, "c": 8.314}, "sites": [["Hf", "8f", 0, 0.1387, 0.044], ["Zr", "4c", 0, 0.4392, 0.25], ["P", "4c", 0, 0.731, 0.25]]}}, "notes_on_the_results": {"notes": ["Through its 3 P, Hf shares edges with 3 Hf and 1 Zr, and corners with 9 Hf (Hf–P–Hf 85 to 138°) and 7 Zr. Through its 3 P, Zr shares edges with 2 Hf, and corners with 14 Hf and 6 Zr (Zr–P–Zr 79 to 140°).", "The relaxed crystal is itself among the listed phases, one from Alexandria.", "No lower state came from starting with parallel or opposed spins."]}, "run_times": {"relaxation_and_ground_state": ["The learned potential PET-MAD, first guess at the structure, which DFT may not use (8 atoms): 15 s on 4 vCPUs (AMD EPYC).", "r²SCAN single point, 9 runs (8 atoms): from 12 s (240 k-points, light settings) to 43 s (240 k-points, spin-polarised, light settings) on 4 vCPUs (AMD EPYC), summing to 3.6 min.", "r²SCAN single point, 3 runs (spin-polarised, light settings): from 9 s (8 atoms, 240 k-points) to 24 s (16 atoms, 150 k-points) on 16 vCPUs (AMD EPYC), summing to 48 s.", "r²SCAN relaxation (8 atoms, 288 k-points, 6 steps): 15 s on 16 vCPUs (AMD EPYC).", "r²SCAN single point with band energies (8 atoms, 288 k-points, bands at 238 k-points): 15 s on 16 vCPUs (AMD EPYC).", "r²SCAN single point with density of states (8 atoms, 144 k-points, 1,152-point k-mesh for the density of states): 11 s on 16 vCPUs (AMD EPYC).", "r²SCAN+SOC single point with density of states (8 atoms, 144 k-points, 1,152-point k-mesh for the density of states): 30 s on 16 vCPUs (AMD EPYC).", "Together these used 47 vCPU-minutes."]}}